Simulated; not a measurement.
{"formula": "Hf3V8In", "space_group": "R3m", "property": "Bader charges", "method": {"name": "r²SCAN, with Bader's analysis of the density", "program": "our DFT code", "known_error": "In our tests on over 100 crystals, our DFT code's and VASP's mean charges of an element differed by 0.01 e in the median, and by about 0.3 e at most, in perchlorates, where our DFT code's match a calculation with all the electrons."}, "notes": ["Sites are numbered by element in the order of the structure's list, and are given only where an element's atoms differ by 0.05 e or more.", "A Bader charge is not an oxidation state: in a salt it's usually smaller, and in an alloy it also counts how the atoms share the space.", "Our own script averages the atoms' charges, and gives any maximum of the density on a bond between two like atoms of a non-metal or metalloid to those atoms.", "Electrons between the atoms, as in an electride, count as an atom's unless the density has a maximum there.", "The values leave out spin–orbit coupling.", "The remaining notes are on the crystal's structure and ground state.", "r²SCAN can give a metal moments that are too large, or that the real one lacks, and can choose the wrong order."], "caution": "The crystal's structure or ground state is in some doubt; see the notes after the results.", "values": {"mean_charges_e": {"Hf": 1.04, "V": -0.3, "In": -0.75}, "charges_of_unlike_sites_e": {"Hf1": 0.99, "Hf2": 1.09, "Hf3": 1.05, "V1": -0.24, "V2": -0.3, "V3": -0.34, "V4": -0.27}, "mean_basin_volumes_Å3": {"Hf": 16.4, "V": 15.8, "In": 23.4}}, "structure": {"cell": {"a": 5.213, "c": 25.399}, "sites": [["Hf", "3a", 0, 0, 0], ["Hf", "3a", 0, 0, 0.1231], ["Hf", "3a", 0, 0, 0.4978], ["V", "3a", 0, 0, 0.3127], ["V", "3a", 0, 0, 0.8091], ["V", "9b", 0.1619, 0.8381, 0.3954], ["V", "9b", 0.1654, 0.8346, 0.8926], ["In", "3a", 0, 0, 0.6238]], "relaxed_in": "r²SCAN", "starting_structure": "a calculated one from the Alexandria database"}, "ground_state": {"method": "r²SCAN", "program": "our DFT code", "energy_above_hull_meV_per_atom": 52, "magnetic_order": "ferrimagnetic"}, "notes_on_the_results": {"notes": ["The remaining notes are on the crystal's structure and ground state.", "In its magnetic order, a distortion shifts atoms by up to 0.04 Å, which is averaged out in the structure that is given."]}, "run_times": {"this_property": ["Our DFT code, r²SCAN single point with Bader charges (12 atoms, 500 k-points, spin-polarised): 4.3 min on 16 vCPUs (Intel Xeon)."]}}